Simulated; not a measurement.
{"formula": "In2AsP", "space_group": "R3m", "property": "surface energy and band edges", "of": {"face": "(1 1 -2 0)", "termination": "In2AsP, with In2AsP at 2.12 Å beneath it as cut"}, "method": {"name": "r²SCAN+rVV10 on a slab, with HSE06 for the band edges that are marked so", "program": "dft", "known_error": "In our tests on ten faces, ionisation energies were on average 0.4 eV off in HSE06 and 0.8 in r²SCAN, and up to 1.1 and 1.7 too low (MgO), and seven faces' affinities 0.3 and 0.4 eV off on average, and up to 0.9 and 1.2; the surface energy is untested."}, "notes": ["The cut breaks 4.0 In–As (2.61 Å) and 4.0 In–P (2.57 Å) bonds per nm², for the two new faces together.", "The slab is bare and stoichiometric. A learned potential (PET-OMat) chose its cut and starting positions, from which r²SCAN+rVV10 relaxed it, with its middle held. A reconstruction may have been missed."], "caution": "The crystal's structure or ground state is in some doubt; see the notes after the results.", "structure": {"cell": {"a": 4.23, "c": 20.728}, "sites": [["In", "3a", 0, 0, 0], ["In", "3a", 0, 0, 0.4955], ["As", "3a", 0, 0, 0.6224], ["P", "3a", 0, 0, 0.1231]], "relaxed_in": "r²SCAN+rVV10", "starting_structure": "a calculated one from the Alexandria database", "slab": {"atoms": 40, "thickness_A": 21.2, "surface_cell": {"a": 7.33, "b": 7.33, "gamma": 70.5}}}, "values": {"surface_energy_J_per_m2": 0.75, "ionisation_energy_eV": 5.15, "electron_affinity_eV": 4.63, "ionisation_energy_hse06_eV": 5.3, "electron_affinity_hse06_eV": 4.47, "gap_at_face_eV": 0.52, "tensile_surface_stress_averaged_over_directions_N_per_m": 0.5, "outer_atoms_move_out_from_slab_middle_A": {"In": {"least": -0.51, "greatest": -0.4}, "P": 0.13, "As": 0.36}}, "ground_state": {"method": "r²SCAN+rVV10", "program": "dft", "energy_above_hull_meV_per_atom": 6, "magnetic_order": "none"}, "notes_on_the_results": {"notes": ["The remaining notes are on the crystal's structure and ground state.", "At its size, the gap in r²SCAN+rVV10 is typically 20 to 40% too narrow, by our tests, and can be under half the real one."]}, "run_times": {"this_property": ["The learned potential PET-OMat, first guess at the structure, which DFT may not use (4 atoms): 13 s on 4 vCPUs (AMD EPYC).", "The learned potential PET-OMat, screening and relaxations of candidate slabs, 5 runs (at most 128 atoms): from 31 s (1 face) to 3.4 min (12 faces) on 16 vCPUs (AMD EPYC), summing to 6.0 min.", "r²SCAN+rVV10 relaxation in a fixed cell, 4 runs (cell with vacuum): from 45 s (40 atoms, 16 k-points, 5 steps) to 55 s (40 atoms, 12 k-points, 5 steps) on 16 vCPUs (AMD EPYC), summing to 3.3 min.", "r²SCAN+rVV10 single point, 20 runs: from 16 s (12 atoms, 169 k-points, cell with vacuum) to 3.4 min (48 atoms, 56 k-points, cell with vacuum) on 16 vCPUs (AMD EPYC), summing to 19 min.", "r²SCAN+rVV10 single point, 11 runs: from 10 s (4 atoms, 256 k-points) to 82 s (4 atoms, 1,872 k-points) on 4 vCPUs (AMD EPYC), summing to 5.3 min.", "r²SCAN+rVV10 single point with band energies, 2 runs (40 atoms, cell with vacuum): 59 s (16 k-points, bands at 20 k-points) and 64 s (21 k-points, bands at 21 k-points) on 16 vCPUs (AMD EPYC).", "r²SCAN+rVV10 single point with band energies (4 atoms, 196 k-points, bands at 1 k-point): 6 s on 4 vCPUs (AMD EPYC).", "HSE06 single point with band energies (4 atoms, 196 k-points, bands at 2 k-points): 22 s on 16 vCPUs (AMD EPYC).", "HSE06 single point, 2 runs (28 atoms, cell with vacuum): 5.5 min (9 k-points) and 12 min (8 k-points) on 16 vCPUs (AMD EPYC).", "Together these used 13 vCPU-hours.", "These runs were for 8 cuts of its faces together."]}}